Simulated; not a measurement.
{"formula": "Ca(OH)I", "space_group": "C2/m", "property": "refractive index and optical absorption", "method": {"name": "r²SCAN+rVV10 by independent particles, moved to HSE06's gap, without excitons, local fields, phonons or spin–orbit coupling", "program": "dft", "known_error": "In our tests on 54 crystals with direct gaps over 1.2 eV, it missed the refractive index measured below the gap by 3% on average, while Abbe numbers were about a quarter too high, and absorption near the edge was often only half the measured."}, "notes": ["If p, d or f levels of I form a band edge, spin–orbit coupling mixes them, which can shrink the spread between polarisations.", "The remaining notes are on the crystal's structure and ground state.", "The gap in r²SCAN+rVV10 is typically 20 to 30% too narrow, by our tests."], "caution": "Some of these results are doubtful; see the notes after them.", "values": {"refractive_index_at_long_wavelengths": 1.88, "electronic_permittivity": 3.53, "refractive_index_at_589_nm": 1.92, "refractive_index_at_589_nm_by_polarisation": {"at 10° from c": 1.91, "along b": 1.92, "at 29° from a": 1.94}, "birefringence_at_long_wavelengths": 0.032, "birefringence_at_589_nm": 0.034, "abbe_number": 29, "onset_of_direct_absorption_at_1_per_μm_eV": 5.18, "onset_above_band_gap_eV": 0.24, "onset_of_direct_absorption_at_10_per_μm_eV": 5.9, "direct_absorption_at_589_nm_per_μm": 0, "efficiency_of_an_ideal_solar_cell_0.5_μm_thick_by_direct_absorption_percent": 0.0}, "structure": {"cell": {"a": 11.903, "b": 4.137, "c": 7.06, "beta": 108.7}, "sites": [["Ca", "4i", 0.2083, 0, 0.2857], ["O", "4i", 0.3373, 0, 0.6109], ["H", "4i", 0.4211, 0, 0.6266], ["I", "4i", 0.0995, 0, 0.8066]], "relaxed_in": "r²SCAN+rVV10", "starting_structure": "a calculated one, made by putting other elements into a structure from the Materials Project or the Crystallography Open Database and relaxing it with the learned potential PET-OMat"}, "ground_state": {"method": "r²SCAN+rVV10", "program": "dft", "energy_above_hull_meV_per_atom": 0, "magnetic_order": "none"}, "notes_on_the_results": {"notes": ["Every transition is moved up by 0.46 eV, which makes the least direct gap 5.09 eV, as in HSE06. The band gap in HSE06 is 4.94 eV, and without phonons nothing is absorbed between the two.", "The transition across r²SCAN+rVV10's least direct gap, at Γ, is allowed: its Kane energy 2|p|²/m is 3.57 eV, as a mean over polarisations.", "Some polarisation reaches 1 per μm at 5.10 eV, and at 5.84 eV all of them do, a spread of 0.74 eV. The first polarisation lies along b and the last at 21° from a, 90° apart.", "Up to 12 eV, the mean ε₂, smoothed by 0.1 eV, has peaks of 8.1 at 7.4 eV and 2.8 at 11.4 eV.", "Spin–orbit coupling, which is left out, narrows the least direct gap by 0.20 eV, and may move the onsets by as much.", "The onsets share the error of HSE06's gap. In our tests on crystals other than halides to which it gave 4 to 6 eV, HSE06 missed 14 measured band gaps by 0.4 eV on average, nearly always too narrow, and 28 edges of absorption by as much, either way.", "The remaining notes are on the crystal's structure and ground state.", "The crystal's strongest bonds, judged by their lengths, formed layers before its relaxation, and now form a three-dimensional network."]}, "run_times": {"this_property": ["HSE06 single point with band energies (8 atoms, 36 k-points, bands at 4 k-points): 10 s on 16 vCPUs (AMD EPYC).", "r²SCAN+rVV10 single point with independent-particle optics (8 atoms, 108 k-points, 76 bands, k·p interpolation between the k-points): 35 s on 4 vCPUs (AMD EPYC).", "r²SCAN+rVV10 single point with independent-particle optics (8 atoms, 108 k-points, 1 k-point for the optics, 29 empty bands): 18 s on 4 vCPUs (AMD EPYC).", "Together these used 6.2 vCPU-minutes."]}}